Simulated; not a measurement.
{"formula": "MgCr2O4", "space_group": "Fd-3m", "property": "an error bar on a formation energy", "method": {"name": "BEEF-vdW's ensemble, starting from the crystal as relaxed in r²SCAN+U (U = 1 eV on Cr)", "program": "VASP 6.6.1", "settings": {"compare": "elements"}, "run_in": "BEEF-vdW", "as_run": ["Energies in BEEF-vdW, by VASP. Each spread is one standard deviation over its ensemble of functionals, with the structures and densities held.", "The crystal was relaxed again in BEEF-vdW, from its ground state's magnetic order, and its volume grew by 3.3%."], "by_quantity": ["formation energy: BEEF-vdW, with its ensemble's spread"], "in_general": "The crystal, its elements and competing phases are relaxed in BEEF-vdW, which has an ensemble of variants (Wellendorff et al., 2012). All variants are GGAs with the same dispersion, so their spread misses shared errors. Of our 124 nonmagnetic compounds, 65% had a measured enthalpy within one spread. BEEF-vdW's formation enthalpies averaged 0.18 eV per atom too shallow for insulators, 0.12 for carbides, nitrides and borides, and about right for intermetallics. VASP gives the energies, their parts, forces and stresses, and ASE makes the ensemble's members from the parts. Our own scripts step the structures to their minima, take differences between phases, and work out the members' spread and shares."}, "notes": ["Energies in BEEF-vdW, by VASP. Each spread is one standard deviation over its ensemble of functionals, with the structures and densities held.", "It wasn't set against any competing phase.", "BEEF-vdW is run without the Hubbard U that the ground state had on Cr, so a partly filled shell's gap may shrink or close.", "All the ensemble's functionals are GGAs, so its spread leaves out what a U or exact exchange would do to d or f electrons with moments. Our 124 test compounds had no moments."], "values": {"formation_energy_in_BEEF-vdW_in_eV_per_atom": -2.288, "spread_of_the_formation_energy_over_BEEF-vdW's_ensemble_in_eV_per_atom": 0.314}, "structure": {"origin_choice": 2, "cell": {"a": 8.346}, "sites": [["Mg", "8a", 0.125, 0.125, 0.125], ["Cr", "16d", 0.5, 0.5, 0.5], ["O", "32e", 0.261, 0.261, 0.261]], "relaxed_in": "r²SCAN+U (U = 1 eV on Cr)", "starting_structure": "a measured one from the Crystallography Open Database"}, "notes_on_the_results": {"notes": ["The crystal was relaxed again in BEEF-vdW, from its ground state's magnetic order, and its volume grew by 3.3%.", "Formation energy: −2.288 eV per atom, with a spread of 0.314, from hcp Mg (space group P6_3/mmc), antiferromagnetic bcc Cr (space group Im-3m) and O₂ molecules."], "on_the_method": {"uncertainty_of_the_calculation": {"formation energy": "0.31 eV per atom"}}}, "run_times": {"this_calculation": ["VASP, BEEF-vdW single point, 2 runs (28 atoms, spin-polarised): 1.9 min (3×3×3 k-mesh, light settings) and 8.9 min (64 k-points) on 32 vCPUs.", "The learned potential PET-OMat, finite-difference Hessian to precondition DFT's relaxation (28 atoms): 9 s on 4 vCPUs (Intel Xeon).", "VASP, BEEF-vdW relaxation (28 atoms, 3×3×3 k-mesh, spin-polarised, 4 steps): 7.5 min on 32 vCPUs (AMD EPYC).", "VASP, BEEF-vdW single point with its error ensemble (28 atoms, 64 k-points, spin-polarised): 5.5 min on 32 vCPUs (AMD EPYC).", "VASP, BEEF-vdW single point with its error ensemble, 3 runs (2 atoms): from 26 s (3,179 k-points) to 4.4 min (1 k-point, spin-polarised) on 16 vCPUs (AMD EPYC), summing to 5.5 min.", "Together these used 14 vCPU-hours."]}}